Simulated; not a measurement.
{"formula": "Rb4Fe2S5", "space_group": "P-1", "property": "dielectric response", "method": {"name": "r²SCAN+rVV10 finite displacements for the vibrations and the Born charges, by forces and Berry phases, and HSE06 perturbation theory for the electronic permittivity, at 0 K, in its magnetic order", "program": "dft", "known_error": "In our tests of this method on magnetic insulators in which HSE06 gave a value, most of them with a U, the electronic permittivity was typically 5% from the measured one (12 crystals, whose mean errors reached 10%), and the static one typically 7% (15, many measured at room temperature, whose mean errors reached 21%)."}, "notes": ["Perturbation theory here doesn't take r²SCAN with spin, so the electronic permittivity is HSE06's, on the same structure.", "The indices and the reflectance, at normal incidence, hold well below the gap and above the vibrations, and the polarisability is by Clausius and Mossotti's relation. A single permittivity is a mean over directions, and the single index and the reflectance follow from the mean electronic permittivity. The principal indices are listed lowest first, and the birefringence is their spread.", "Tensors have x along a and y in the plane of a and b, and a Born tensor is that of the atom at its site's listed position, with a row for each direction of the field. An element's sites are numbered in the structure's order.", "The listed frequencies are harmonic, at Γ and transverse, with each degenerate set given once. Stability away from Γ wasn't calculated.", "The remaining notes are on the crystal's structure and ground state.", "Without a U, the gap in r²SCAN+rVV10 of a compound with moments on an open d shell can be several times too narrow.", "r²SCAN+rVV10 can choose the wrong magnetic order, or give one to a crystal that really has none."], "caution": "Some of these results are doubtful; see the notes after them.", "structure": {"cell": {"a": 7.27, "b": 8.558, "c": 10.34, "alpha": 77.73, "beta": 85.51, "gamma": 81}, "sites": [["Rb", "2i", 0.0492, 0.1101, 0.2538], ["Rb", "2i", 0.2188, 0.575, 0.3713], ["Rb", "2i", 0.4033, 0.7902, 0.9898], ["Rb", "2i", 0.4161, 0.8342, 0.5838], ["Fe", "2i", 0.0915, 0.4188, 0.9043], ["Fe", "2i", 0.2689, 0.2341, 0.7174], ["S", "2i", 0.0861, 0.1614, 0.9025], ["S", "2i", 0.1476, 0.1975, 0.5368], ["S", "2i", 0.2034, 0.4485, 0.0932], ["S", "2i", 0.2694, 0.5023, 0.7226], ["S", "2i", 0.4491, 0.909, 0.259]], "relaxed_in": "r²SCAN+rVV10", "starting_structure": "a calculated one from the Materials Project"}, "values": {"static_permittivity": 7.95, "electronic_permittivity": 3.96, "ionic_permittivity": 3.99, "refractive_index": 1.99, "principal_refractive_indices": [1.872, 1.923, 2.166], "birefringence": 0.294, "reflectance_below_the_gap": 0.11, "electronic_polarisability_Å3_per_formula_unit": 36.8, "static_permittivity_tensor": [[8.54, -0.22, 0.42], [-0.22, 7.6, 0.63], [0.42, 0.63, 7.72]], "electronic_permittivity_tensor": [[3.72, -0.27, -0.14], [-0.27, 4.07, 0.52], [-0.14, 0.52, 4.1]], "born_charges_e": [{"site": "Rb1", "mean": 1.32, "tensor": [[1.13, -0.01, 0.04], [0.04, 1.53, -0.02], [0.07, 0.06, 1.29]]}, {"site": "Rb2", "mean": 1.18, "tensor": [[1.28, 0.06, -0.06], [0.02, 0.9, -0.04], [0, -0.19, 1.38]]}, {"site": "Rb3", "mean": 1.2, "tensor": [[1.36, 0.02, 0.16], [-0.01, 1.26, -0.18], [0.03, -0.03, 0.99]]}, {"site": "Rb4", "mean": 1.25, "tensor": [[1.1, -0.01, -0.23], [0.01, 1.36, 0.17], [-0.17, 0.12, 1.27]]}, {"site": "Fe1", "mean": 1.47, "tensor": [[1.07, -0.18, -0.31], [-0.27, 1.74, 0.67], [-0.41, 0.61, 1.6]]}, {"site": "Fe2", "mean": 1.69, "tensor": [[1.65, -0.52, 0.09], [-0.43, 1.53, 0.61], [0.15, 0.7, 1.91]]}, {"site": "S1", "mean": -1.36, "tensor": [[-0.85, -0.14, 0.45], [-0.33, -2.03, 0.16], [0.45, -0.22, -1.19]]}, {"site": "S2", "mean": -1.91, "tensor": [[-1.52, -0.08, -0.31], [-0.2, -1.56, -0.75], [-0.71, -0.61, -2.67]]}, {"site": "S3", "mean": -1.43, "tensor": [[-1.61, 0.41, -0.38], [0.46, -1.18, -0.56], [-0.26, -0.5, -1.5]]}, {"site": "S4", "mean": -1.53, "tensor": [[-1.15, -0.33, 0.69], [-0.19, -1.69, -0.04], [0.74, 0.28, -1.74]]}, {"site": "S5", "mean": -1.88, "tensor": [[-2.45, 0.8, -0.14], [0.91, -1.85, -0.02], [0.11, -0.21, -1.33]]}], "infrared_active_frequencies_cm-1": [34, 53, 57, 62, 67, 70, 78, 80, 85, 91, 92, 99, 105, 110, 116, 144, 149, 159, 164, 182, 187, 201, 270, 297, 308, 343, 360, 363, 369, 374], "permittivity_that_each_adds": [0.61, 0.07, 0.18, 0.23, 0.02, 0.05, 0.4, 0.17, 0.27, 0.02, 0.21, 0.04, 0.18, 0.4, 0.06, 0.04, 0.05, 0.1, 0.06, 0.02, 0.01, 0.12, 0.02, 0.01, 0.17, 0.16, 0.1, 0.1, 0.01, 0.11], "other_optical_frequencies_cm-1": [39, 47, 52, 59, 61, 64, 66, 70, 74, 75, 84, 87, 96, 100, 110, 114, 127, 133, 142, 158, 164, 170, 184, 198, 211, 272, 293, 302, 345, 358, 364, 372, 385], "highest_polar_longitudinal_frequency_cm-1": 397}, "ground_state": {"method": "r²SCAN+rVV10", "program": "dft", "energy_above_hull_meV_per_atom": 0, "magnetic_order": "antiferromagnetic"}, "notes_on_the_results": {"notes": ["Of the 3.99 that the ions add to the mean permittivity, 0.61 comes from the vibration at 34 cm⁻¹ (kinetic energy 66% Rb, 23% S and 11% Fe), 0.40 from that at 78 cm⁻¹ (69% Rb and 21% S) and 0.40 from that at 110 cm⁻¹ (54% Rb, 24% Fe and 22% S). The polar vibrations' mean frequency, weighted by what each adds and taken over inverse squares, is 65 cm⁻¹.", "The lowest optical vibration's kinetic energy is 66% Rb, 23% S and 11% Fe, and the highest one's 64% S and 36% Fe.", "Where the gap without exact exchange is narrow or closed, as it is here, HSE06's electronic permittivity can be far off.", "The structure's symmetry forbids piezoelectricity.", "For comparison, the crystal was relaxed again and calculated wholly in PBEsol, with a U of 3.5 eV on Fe, without dispersion forces. Its volume there is 2.6% larger. Its gap on the k-mesh is then 1.34 eV. That gives a mean electronic permittivity of 4.59 and a static one of 9.08, with the lowest vibration at 30 cm⁻¹. That relaxation, and any run in PBEsol with phonons or Berry phases, count in this record's times, but not in its values."]}, "run_times": {"this_property": ["r²SCAN+rVV10 finite-difference Γ-point phonons with their ground state (22 atoms, 45 k-points, spin-polarised): 25 min on 16 vCPUs (AMD EPYC).", "r²SCAN+rVV10 single point with Berry-phase polarisation, 67 runs (22 atoms, 100 k-points, spin-polarised): 38 s to 3.0 min each on 16 vCPUs, summing to 83 min.", "HSE06 single point (22 atoms, 18 k-points, spin-polarised): 64 s on 16 vCPUs (AMD EPYC).", "HSE06 DFPT permittivity and Born charges with their ground state (22 atoms, 18 k-points, further k-points of its own for the field's response, spin-polarised): 22 min on 32 vCPUs (Intel Xeon).", "PBEsol+U single point, 2 runs (22 atoms, spin-polarised): 19 s (18 k-points) and 56 s (72 k-points) on 16 vCPUs (Intel Xeon).", "PBEsol+U relaxation, 2 runs (22 atoms, 18 k-points, spin-polarised): 26 s (7 steps) and 34 s (2 steps) on 16 vCPUs.", "PBEsol+U single point with band energies, 3 runs (22 atoms, 72 k-points, spin-polarised): from 37 s (bands at 15 k-points) to 71 s (bands at 96 k-points) on 16 vCPUs (AMD EPYC), summing to 2.6 min.", "PBEsol+U DFPT Γ-point phonons, permittivity and Born charges with their ground state (22 atoms, 45 k-points, further k-points of its own for the field's response, spin-polarised): 13 min on 16 vCPUs (AMD EPYC).", "Together these used 45 vCPU-hours."]}}